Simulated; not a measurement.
{"formula": "IrF6", "space_group": "Pnma", "property": "Bader charges", "method": {"name": "r²SCAN+rVV10, with Bader's analysis of the density", "program": "our DFT code", "known_error": "In our tests on over 100 crystals, our DFT code's and VASP's mean charges of an element differed by 0.01 e in the median, and by about 0.3 e at most, in perchlorates, where our DFT code's match a calculation with all the electrons."}, "notes": ["A Bader charge is not an oxidation state: in a salt it's usually smaller, and in an alloy it also counts how the atoms share the space.", "Our own script averages the atoms' charges, and gives any maximum of the density on a bond between two like atoms of a non-metal or metalloid to those atoms.", "The values leave out spin–orbit coupling.", "The remaining notes are on the crystal's structure and ground state.", "Without a U, the gap in r²SCAN+rVV10 of a compound with moments on an open d shell can be several times too narrow.", "With spin–orbit coupling a gap in r²SCAN+rVV10 is usually too narrow, so it needn't be nearer the real one than the gap without.", "The magnetic orders were compared without spin–orbit coupling, which is strong on Ir, and can change which is lowest.", "r²SCAN+rVV10 can choose the wrong magnetic order, or give one to a crystal that really has none."], "caution": "The crystal's structure or ground state is in some doubt; see the notes after the results.", "values": {"mean_charges_e": {"Ir": 2.8, "F": -0.47}, "mean_basin_volumes_Å3": {"Ir": 9.8, "F": 13.8}}, "structure": {"cell": {"a": 9.14, "b": 8.365, "c": 4.84}, "sites": [["Ir", "4c", 0.1268, 0.25, 0.0877], ["F", "4c", 0.0077, 0.25, 0.7799], ["F", "4c", 0.2453, 0.25, 0.3967], ["F", "8d", 0.0115, 0.0941, 0.247], ["F", "8d", 0.2423, 0.0942, 0.9293]], "relaxed_in": "r²SCAN+rVV10", "starting_structure": "a measured one from the Crystallography Open Database"}, "ground_state": {"method": "r²SCAN+rVV10", "program": "our DFT code", "energy_above_hull_meV_per_atom": 0, "magnetic_order": "antiferromagnetic"}, "notes_on_the_results": {"notes": ["The remaining notes are on the crystal's structure and ground state.", "Its volume ends 7% smaller than in the measured structure from which it began. The calculation leaves out thermal and zero-point expansion.", "The ground state's band edges weren't searched for again with spin–orbit coupling, so its gap with that may be too wide."]}, "run_times": {"this_property": ["Our DFT code, r²SCAN+rVV10 single point with Bader charges (56 atoms, 48 k-points, spin-polarised): 82 s on 16 vCPUs (AMD EPYC)."]}}